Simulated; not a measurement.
{"formula": "AgAu4Zn15", "space_group": "P4/mmm", "property": "Mössbauer parameters", "of": {"nucleus": "197Au"}, "method": {"name": "r²SCAN", "program": "dft", "known_error": "Those of linear gold(I) were 11 to 38% too small, and those of square-planar gold(III) up to 1.9 mm/s off, most of all where the measured one is near zero."}, "notes": ["Spin–orbit coupling is left out, which can move the gradients at and beside Au. In our tests it moved some heavy elements' by next to nothing, and Bi's in Bi₂Se₃ by over half.", "The line was fitted to shifts from −1.47 to +2.45 mm/s, so one outside that range may be further off."], "caution": "Some of these results are doubtful; see the notes after them.", "structure": {"cell": {"a": 3.896, "c": 19.517}, "sites": [["Ag", "1a", 0, 0, 0], ["Au", "2g", 0, 0, 0.1986], ["Au", "2g", 0, 0, 0.4004], ["Zn", "1c", 0.5, 0.5, 0], ["Zn", "2e", 0, 0.5, 0.5], ["Zn", "2h", 0.5, 0.5, 0.2016], ["Zn", "2h", 0.5, 0.5, 0.3993], ["Zn", "4i", 0, 0.5, 0.1002], ["Zn", "4i", 0, 0.5, 0.2998]], "relaxed_in": "r²SCAN", "starting_structure": "a calculated one from the Alexandria database"}, "values": {"sites": {"Au1": {"isomer_shift_mm_per_s": null, "quadrupole_splitting_mm_per_s": -0.14}, "Au2": {"isomer_shift_mm_per_s": null, "quadrupole_splitting_mm_per_s": null}}}, "ground_state": {"method": "r²SCAN", "program": "dft", "energy_above_hull_meV_per_atom": 51, "magnetic_order": "none"}, "notes_on_the_results": {"notes": ["The parameters are for atoms at rest. Velocities are for the γ ray of 77.3 keV. The splitting has the sign of eQVzz, for the ground level's tabulated quadrupole moment Q of +547 mb (Stone, IAEA, INDC(NDS)-0833, 2021). A site's number counts its element's sites in the structure's order.", "At Au1 the isomer shift comes out as +3.03 mm/s.", "At Au1, a coarser mesh of k-points changes the quadrupole splitting by 0.06 mm/s.", "So its gradient, in 10²¹ V/m², isn't given as a value: Vzz = −1.36 along c and η = 0.", "At Au2 the isomer shift comes out as +3.26 mm/s.", "At Au2 the calculation gives a quadrupole splitting of −0.01 mm/s, from Vzz = −0.084 along c and η = 0 (a coarser mesh of k-points changes it by 0.02 mm/s), with Vzz in 10²¹ V/m². The mesh changes the quadrupole splitting by more than its size, so it isn't given as a value.", "By Löwdin's projections in the DFT code, Au1's d orbitals hold 9.75 electrons, and dxy + dx²−y² − (dxz + dyz)/2 − dz² is 0.00, with z along the axis of Vzz; Au2's d orbitals hold 9.76 electrons, and dxy + dx²−y² − (dxz + dyz)/2 − dz² is 0.00, with z along the axis of Vzz. These counts move charge from anions to cations, so they compare only between sites with like neighbours, and to about 0.03 electron. A positive imbalance makes Vzz more positive, but uneven p orbitals, which aren't counted, often outweigh it.", "The isomer shift is against a source in Pt, from the density at the nucleus by a straight line that is fitted to the measured shifts of 12 sites. It misses those by nearly a fifth of their range, so the shift isn't given as a value."]}, "run_times": {"this_property": ["r²SCAN single point with electric field gradients (20 atoms, 676 k-points): 58 s on 4 vCPUs (Intel Xeon).", "r²SCAN single point with electric field gradients on a coarser k-mesh as a check (20 atoms, 324 k-points): 84 s on 4 vCPUs (Intel Xeon).", "r²SCAN single point (20 atoms, 864 k-points): 22 s on 16 vCPUs (AMD EPYC).", "Together these used 15 vCPU-minutes."]}}